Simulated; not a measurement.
{"series": "Core levels of the products of the adsorption of InMe3 on Si₀.₅Ge₀.₅(100)", "what_changes": "how the surface is ended", "about": "These values are gathered from the members' own records, and the series may have further members that aren't given here. A pair of members is compared in the methods that have both. The methods disagree on it if two put it in opposite orders, each by more than any stated margin, and it's otherwise too close to tell if one is within that margin. Signs are counted likewise. A percentage is null where the mean size is within the margin. Agreement between methods doesn't show that they're right.", "quantities": [{"quantity": "In 3d5/2 binding energy from the clean face's vacuum level, in eV", "methods_and_checks": ["Plane-wave PAW DFT in VASP 6.6.1, as the difference of total energies with and without a core hole, corrected on a surface for the hole's periodic images. Each functional takes the same structure, which r²SCAN+rVV10 in our DFT code relaxed, mostly from a learned potential's proposal. Each element's binding energies are tied to one measured line, so the functionals' agreement on their size shows little, and it's their changes between members that test them. The runs have a frozen core, and on our test molecules r²SCAN's 2p shifts of Al, Si, P and S were on average 6 to 7% larger than all-electron PySCF's, by up to 0.6 eV, and some metals' were off by as large a share or more. A small shift whose initial- and final-state parts nearly cancel can be off by a larger one. A member with unlike atoms of an element gives the sort that its note names. Unless the quantity names an element, that atom can be of another element from one member to the next, as the one that binds comes first. Outside metals each face has its own zero, its vacuum level, so a change of binding energy between faces includes that of their potentials, and spectra wouldn't show it as it stands. Members can differ in their site and coverage, and their own records have the known errors."], "members": [{"member": "bare Si₀.₅Ge₀.₅(100), with buckled dimers (p(2×2))", "note": "3d5/2 of In in CH3In, bonded to C, and to Si and Ge of the surface; its sort is unchecked against measurements", "r²SCAN": 449.33, "HSE06": 449.36, "PBEsol": 449.21}, {"member": "Si₀.₅Ge₀.₅(100)-(2×1), with one Cl on each dimer atom", "note": "3d5/2 of In in CH3In, bonded to C, and to Cl and Si of the surface; its sort is unchecked against measurements", "r²SCAN": 450.27, "HSE06": 450.32, "PBEsol": 450.13}, {"member": "Si₀.₅Ge₀.₅(100)-(2×1), with one H on each dimer atom", "note": "3d5/2 of In in CH3In, bonded to C, and to 2 Ge of the surface; its sort is unchecked against measurements", "r²SCAN": 449.35, "HSE06": 449.32, "PBEsol": 449.2}, {"member": "Si₀.₅Ge₀.₅(100), with OH on each dimer's Si and H on its Ge, on alternate sides of the row", "note": "3d5/2 of In in C2H6In, bonded to 2 C, and to O and Ge of the surface; its sort is unchecked against measurements", "r²SCAN": 448.82, "HSE06": 448.85, "PBEsol": 448.75}], "agreement": {"margin": 0.1, "all methods": {"on_each_member's_sign": {"agree": 4, "disagree": 0}, "on_each_pair's_order": {"agree": 5, "disagree": 0, "too_close_to_tell": 1}}, "HSE06 against r²SCAN": {"on_each_member's_sign": {"agree": 4, "disagree": 0}, "on_each_pair's_order": {"agree": 5, "disagree": 0, "too_close_to_tell": 1}, "mean_difference": 0.02, "mean_absolute_difference_as_percent_of_the_mean_size": 0.0, "mean_absolute_difference_in_changes_between_members_as_percent_of_their_mean_size": 5.5}, "PBEsol against r²SCAN": {"on_each_member's_sign": {"agree": 4, "disagree": 0}, "on_each_pair's_order": {"agree": 5, "disagree": 0, "too_close_to_tell": 1}, "mean_difference": -0.12, "mean_absolute_difference_as_percent_of_the_mean_size": 0.0, "mean_absolute_difference_in_changes_between_members_as_percent_of_their_mean_size": 5.9}}}, {"quantity": "shift from free InMe3's In bonded to 3 C, in eV", "methods_and_checks": ["Plane-wave PAW DFT in VASP 6.6.1, as the difference of total energies with and without a core hole, corrected on a surface for the hole's periodic images. Each functional takes the same structure, which r²SCAN+rVV10 in our DFT code relaxed, mostly from a learned potential's proposal. Each element's binding energies are tied to one measured line, so the functionals' agreement on their size shows little, and it's their changes between members that test them. The runs have a frozen core, and on our test molecules r²SCAN's 2p shifts of Al, Si, P and S were on average 6 to 7% larger than all-electron PySCF's, by up to 0.6 eV, and some metals' were off by as large a share or more. A small shift whose initial- and final-state parts nearly cancel can be off by a larger one. A member with unlike atoms of an element gives the sort that its note names. Unless the quantity names an element, that atom can be of another element from one member to the next, as the one that binds comes first. Outside metals each face has its own zero, its vacuum level, so a change of binding energy between faces includes that of their potentials, and spectra wouldn't show it as it stands. Members can differ in their site and coverage, and their own records have the known errors."], "members": [{"member": "bare Si₀.₅Ge₀.₅(100), with buckled dimers (p(2×2))", "note": "3d5/2 of In in CH3In, bonded to C, and to Si and Ge of the surface; counted from free InMe3's In bonded to 3 C; its sort is unchecked against measurements", "r²SCAN": -1.16, "HSE06": -1.13, "PBEsol": -1.3}, {"member": "Si₀.₅Ge₀.₅(100)-(2×1), with one Cl on each dimer atom", "note": "3d5/2 of In in CH3In, bonded to C, and to Cl and Si of the surface; counted from free InMe3's In bonded to 3 C; its sort is unchecked against measurements", "r²SCAN": -0.23, "HSE06": -0.17, "PBEsol": -0.38}, {"member": "Si₀.₅Ge₀.₅(100)-(2×1), with one H on each dimer atom", "note": "3d5/2 of In in CH3In, bonded to C, and to 2 Ge of the surface; counted from free InMe3's In bonded to 3 C; its sort is unchecked against measurements", "r²SCAN": -1.15, "HSE06": -1.17, "PBEsol": -1.3}, {"member": "Si₀.₅Ge₀.₅(100), with OH on each dimer's Si and H on its Ge, on alternate sides of the row", "note": "3d5/2 of In in C2H6In, bonded to 2 C, and to O and Ge of the surface; counted from free InMe3's In bonded to 3 C; its sort is unchecked against measurements", "r²SCAN": -1.67, "HSE06": -1.65, "PBEsol": -1.76}], "agreement": {"margin": 0.1, "all methods": {"on_each_member's_sign": {"agree": 4, "disagree": 0}, "on_each_pair's_order": {"agree": 5, "disagree": 0, "too_close_to_tell": 1}}, "HSE06 against r²SCAN": {"on_each_member's_sign": {"agree": 4, "disagree": 0}, "on_each_pair's_order": {"agree": 5, "disagree": 0, "too_close_to_tell": 1}, "mean_difference": 0.0225, "mean_absolute_difference_as_percent_of_the_mean_size": 3.1, "mean_absolute_difference_in_changes_between_members_as_percent_of_their_mean_size": 5.8}, "PBEsol against r²SCAN": {"on_each_member's_sign": {"agree": 4, "disagree": 0}, "on_each_pair's_order": {"agree": 5, "disagree": 0, "too_close_to_tell": 1}, "mean_difference": -0.133, "mean_absolute_difference_as_percent_of_the_mean_size": 12.6, "mean_absolute_difference_in_changes_between_members_as_percent_of_their_mean_size": 4.4}}}, {"quantity": "C 1s binding energy from the clean face's vacuum level, in eV", "methods_and_checks": ["Plane-wave PAW DFT in VASP 6.6.1, as the difference of total energies with and without a core hole, corrected on a surface for the hole's periodic images. Each functional takes the same structure, which r²SCAN+rVV10 in our DFT code relaxed, mostly from a learned potential's proposal. Each element's binding energies are tied to one measured line, so the functionals' agreement on their size shows little, and it's their changes between members that test them. The runs have a frozen core, and on our test molecules r²SCAN's 2p shifts of Al, Si, P and S were on average 6 to 7% larger than all-electron PySCF's, by up to 0.6 eV, and some metals' were off by as large a share or more. A small shift whose initial- and final-state parts nearly cancel can be off by a larger one. A member with unlike atoms of an element gives the sort that its note names. Unless the quantity names an element, that atom can be of another element from one member to the next, as the one that binds comes first. Outside metals each face has its own zero, its vacuum level, so a change of binding energy between faces includes that of their potentials, and spectra wouldn't show it as it stands. Members can differ in their site and coverage, and their own records have the known errors."], "members": [{"member": "bare Si₀.₅Ge₀.₅(100), with buckled dimers (p(2×2))", "note": "1s of C in CH3, bonded to 3 H, and to Si of the surface; its sort is unchecked against measurements", "r²SCAN": 288.89, "HSE06": 288.87, "PBEsol": 288.87}, {"member": "Si₀.₅Ge₀.₅(100)-(2×1), with one Cl on each dimer atom", "note": "1s of C in CH3In, bonded to 3 H and In; its sort is unchecked against measurements", "r²SCAN": 288.78, "HSE06": 288.84, "PBEsol": 288.85}, {"member": "Si₀.₅Ge₀.₅(100)-(2×1), with one H on each dimer atom", "note": "1s of C in CH3, bonded to 3 H, and to Si of the surface; its sort is unchecked against measurements", "r²SCAN": 289.05, "HSE06": 289.04, "PBEsol": 289.01}, {"member": "Si₀.₅Ge₀.₅(100), with OH on each dimer's Si and H on its Ge, on alternate sides of the row", "note": "1s of C in CH3, bonded to 3 H, and to Si of the surface; its sort is unchecked against measurements", "r²SCAN": 288.33, "HSE06": 288.38, "PBEsol": 288.31}], "agreement": {"margin": 0.1, "all methods": {"on_each_member's_sign": {"agree": 4, "disagree": 0}, "on_each_pair's_order": {"agree": 5, "disagree": 0, "too_close_to_tell": 1}}, "HSE06 against r²SCAN": {"on_each_member's_sign": {"agree": 4, "disagree": 0}, "on_each_pair's_order": {"agree": 5, "disagree": 0, "too_close_to_tell": 1}, "mean_difference": 0.02, "mean_absolute_difference_as_percent_of_the_mean_size": 0.0, "mean_absolute_difference_in_changes_between_members_as_percent_of_their_mean_size": 13.2}, "PBEsol against r²SCAN": {"on_each_member's_sign": {"agree": 4, "disagree": 0}, "on_each_pair's_order": {"agree": 5, "disagree": 0, "too_close_to_tell": 1}, "mean_difference": -0.0025, "mean_absolute_difference_as_percent_of_the_mean_size": 0.0, "mean_absolute_difference_in_changes_between_members_as_percent_of_their_mean_size": 14.5}}}, {"quantity": "shift from free InMe3's C bonded to 3 H and In, in eV", "methods_and_checks": ["Plane-wave PAW DFT in VASP 6.6.1, as the difference of total energies with and without a core hole, corrected on a surface for the hole's periodic images. Each functional takes the same structure, which r²SCAN+rVV10 in our DFT code relaxed, mostly from a learned potential's proposal. Each element's binding energies are tied to one measured line, so the functionals' agreement on their size shows little, and it's their changes between members that test them. The runs have a frozen core, and on our test molecules r²SCAN's 2p shifts of Al, Si, P and S were on average 6 to 7% larger than all-electron PySCF's, by up to 0.6 eV, and some metals' were off by as large a share or more. A small shift whose initial- and final-state parts nearly cancel can be off by a larger one. A member with unlike atoms of an element gives the sort that its note names. Unless the quantity names an element, that atom can be of another element from one member to the next, as the one that binds comes first. Outside metals each face has its own zero, its vacuum level, so a change of binding energy between faces includes that of their potentials, and spectra wouldn't show it as it stands. Members can differ in their site and coverage, and their own records have the known errors."], "members": [{"member": "bare Si₀.₅Ge₀.₅(100), with buckled dimers (p(2×2))", "note": "1s of C in CH3, bonded to 3 H, and to Si of the surface; counted from free InMe3's C bonded to 3 H and In; its sort is unchecked against measurements", "r²SCAN": -0.46, "HSE06": -0.52, "PBEsol": -0.6}, {"member": "Si₀.₅Ge₀.₅(100)-(2×1), with one Cl on each dimer atom", "note": "1s of C in CH3In, bonded to 3 H and In; counted from free InMe3's C bonded to 3 H and In; its sort is unchecked against measurements", "r²SCAN": -0.57, "HSE06": -0.55, "PBEsol": -0.63}, {"member": "Si₀.₅Ge₀.₅(100)-(2×1), with one H on each dimer atom", "note": "1s of C in CH3, bonded to 3 H, and to Si of the surface; counted from free InMe3's C bonded to 3 H and In; its sort is unchecked against measurements", "r²SCAN": -0.3, "HSE06": -0.35, "PBEsol": -0.46}, {"member": "Si₀.₅Ge₀.₅(100), with OH on each dimer's Si and H on its Ge, on alternate sides of the row", "note": "1s of C in CH3, bonded to 3 H, and to Si of the surface; counted from free InMe3's C bonded to 3 H and In; its sort is unchecked against measurements", "r²SCAN": -1.02, "HSE06": -1.01, "PBEsol": -1.16}], "agreement": {"margin": 0.1, "all methods": {"on_each_member's_sign": {"agree": 4, "disagree": 0}, "on_each_pair's_order": {"agree": 5, "disagree": 0, "too_close_to_tell": 1}}, "HSE06 against r²SCAN": {"on_each_member's_sign": {"agree": 4, "disagree": 0}, "on_each_pair's_order": {"agree": 5, "disagree": 0, "too_close_to_tell": 1}, "mean_difference": -0.02, "mean_absolute_difference_as_percent_of_the_mean_size": 6.0, "mean_absolute_difference_in_changes_between_members_as_percent_of_their_mean_size": 13.2}, "PBEsol against r²SCAN": {"on_each_member's_sign": {"agree": 4, "disagree": 0}, "on_each_pair's_order": {"agree": 5, "disagree": 0, "too_close_to_tell": 1}, "mean_difference": -0.125, "mean_absolute_difference_as_percent_of_the_mean_size": 21.3, "mean_absolute_difference_in_changes_between_members_as_percent_of_their_mean_size": 13.2}}}, {"quantity": "shift from the substrate's own line, of a surface atom that the species has changed, in eV", "methods_and_checks": ["Plane-wave PAW DFT in VASP 6.6.1, as the difference of total energies with and without a core hole, corrected on a surface for the hole's periodic images. Each functional takes the same structure, which r²SCAN+rVV10 in our DFT code relaxed, mostly from a learned potential's proposal. Each element's binding energies are tied to one measured line, so the functionals' agreement on their size shows little, and it's their changes between members that test them. The runs have a frozen core, and on our test molecules r²SCAN's 2p shifts of Al, Si, P and S were on average 6 to 7% larger than all-electron PySCF's, by up to 0.6 eV, and some metals' were off by as large a share or more. A small shift whose initial- and final-state parts nearly cancel can be off by a larger one. A member with unlike atoms of an element gives the sort that its note names. Unless the quantity names an element, that atom can be of another element from one member to the next, as the one that binds comes first. Outside metals each face has its own zero, its vacuum level, so a change of binding energy between faces includes that of their potentials, and spectra wouldn't show it as it stands. Members can differ in their site and coverage, and their own records have the known errors."], "members": [{"member": "bare Si₀.₅Ge₀.₅(100), with buckled dimers (p(2×2))", "note": "2p3/2 of surface Si bonded to 3 Ge, and to C of the species; its sort is unchecked against measurements", "r²SCAN": 0.12, "HSE06": 0.12, "PBEsol": 0.1}, {"member": "Si₀.₅Ge₀.₅(100)-(2×1), with one Cl on each dimer atom", "note": "2p3/2 of surface Si bonded to Si and 2 Ge, and to In of the species; its sort is unchecked against measurements", "r²SCAN": -0.21, "HSE06": -0.19, "PBEsol": -0.16}, {"member": "Si₀.₅Ge₀.₅(100)-(2×1), with one H on each dimer atom", "note": "2p3/2 of surface Si bonded to H, Ge and Si, and to C of the species; its sort is unchecked against measurements", "r²SCAN": 0.33, "HSE06": 0.31, "PBEsol": 0.23}, {"member": "Si₀.₅Ge₀.₅(100), with OH on each dimer's Si and H on its Ge, on alternate sides of the row", "note": "2p3/2 of surface Si bonded to O, Si and Ge, and to C of the species; its sort is unchecked against measurements", "r²SCAN": 0.99, "HSE06": 0.96, "PBEsol": 0.84}], "agreement": {"margin": 0.1, "all methods": {"on_each_member's_sign": {"agree": 3, "disagree": 0, "too_close_to_tell": 1}, "on_each_pair's_order": {"agree": 6, "disagree": 0}}, "HSE06 against r²SCAN": {"on_each_member's_sign": {"agree": 4, "disagree": 0}, "on_each_pair's_order": {"agree": 6, "disagree": 0}, "mean_difference": -0.0075, "mean_absolute_difference_as_percent_of_the_mean_size": 4.2, "mean_absolute_difference_in_changes_between_members_as_percent_of_their_mean_size": 4.5}, "PBEsol against r²SCAN": {"on_each_member's_sign": {"agree": 3, "disagree": 0, "too_close_to_tell": 1}, "on_each_pair's_order": {"agree": 6, "disagree": 0}, "mean_difference": -0.055, "mean_absolute_difference_as_percent_of_the_mean_size": 19.4, "mean_absolute_difference_in_changes_between_members_as_percent_of_their_mean_size": 17.8}}}]}